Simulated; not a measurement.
{"formula": "Ba2Pt3IrO12", "space_group": "C2/m", "property": "magnetic ground state among collinear orders", "method": {"name": "r²SCAN", "program": "The DFT code, and the DFT code for spin–orbit coupling, in r²SCAN's locally collinear form", "known_error": "On oxides and halides that come out as metals without a U in our tests, it told rightly whether a magnet has a net moment or is an antiferromagnet in 25 of 44, and gave moments to 32 of 38 that have no magnetic order. Its competing phases and elements may have used any of our builds. Put on one zero, their energies agreed within 0.13 meV per atom in nine of ten, but about one magnetic run in fifty ended in another state."}, "notes": ["The moments are spins alone, and a site's is that within a sphere whose radius is about 0.4 of its atom's shortest bond.", "A label such as Pt1 counts that element's sites, in the structure's order.", "The values with spin–orbit coupling rest on a further run, with no atom moved and the spins started along c. All the others leave it out.", "The polarisation is averaged over about 0.1 eV.", "Without a U, r²SCAN can turn an insulating oxide or halide with moments into a metal.", "r²SCAN can give a metal moments that are too large, or that the real one lacks, and can choose the wrong order."], "caution": "Some of these results are doubtful; see the notes after them.", "values": {"magnetic_order": "ferromagnetic", "kind_of_order_is_decided_in_this_method": false, "net_moment_μB_per_formula_unit": 1.31, "magnetisation_T": 0.062, "site_moments_μB": {"Pt1": 0.24, "Ir": 0.28, "O3": 0.08, "O2": -0.17, "O4": 0.15}, "spin_polarisation_at_fermi_level_percent": 16, "with_spin_orbit": {"sizes_of_spin_moments_μB": {"Pt": {"from": 0.15, "to": 0.21}, "Ir": 0.31, "O": {"from": 0.02, "to": 0.15}}, "net_spin_moment_μB_per_formula_unit": 0.72}, "without_it_on_the_same_k_points": {"sizes_of_spin_moments_μB": {"Pt": {"from": 0.03, "to": 0.24}, "Ir": 0.29, "O": {"from": 0.0, "to": 0.17}}, "net_spin_moment_μB_per_formula_unit": 1.32}, "list_of_orders": [{"order": "Ir opposed to Pt (spins opposed in all of the Ir–Pt pairs at 3.54 Å, all at 6.10 Å and none of the Pt–Pt pairs at 6.16 Å) (0.2 μB on Pt)", "energy_meV_per_magnetic_atom": -4.0}, {"order": "parallel spins", "energy_meV_per_magnetic_atom": 0}, {"order": "spins opposed in all of the Ir–Pt pairs at 3.54 Å and all at 6.10 Å", "energy_meV_per_magnetic_atom": 3.5}]}, "structure": {"cell": {"a": 12.125, "b": 7.01, "c": 7.044, "beta": 124.74}, "sites": [["Ba", "4i", 0.38, 0, 0.6271], ["Pt", "2a", 0, 0, 0], ["Pt", "4e", 0.25, 0.25, 0], ["Ir", "2c", 0, 0, 0.5], ["O", "4i", 0.0819, 0, 0.3399], ["O", "4i", 0.3321, 0, 0.039], ["O", "8j", 0.1096, 0.2181, 0.6722], ["O", "8j", 0.1378, 0.1976, 0.1152]], "relaxed_in": "r²SCAN", "starting_structure": "a calculated one from the Alexandria database"}, "ground_state": {"method": "r²SCAN", "program": "The DFT code, and the DFT code for spin–orbit coupling, in r²SCAN's locally collinear form", "energy_above_hull_meV_per_atom": 46}, "notes_on_the_results": {"notes": ["With the coupling, single spins ended up to 169° from their starting order and axis, so its changes include that.", "With spin–orbit coupling, Ir's spin density can point many ways within each atom, and r²SCAN has no unique form for that. The run with it takes the locally collinear form, which follows the spin's direction at each point. The gap and Ir's spin can depend strongly on that choice, and on the code. The projected form, which is the DFT code's default and takes only the spin along one axis, tends to give narrower gaps, and the multicollinear form wider ones. None is known to be the most accurate.", "The integral of the spin density's size, whatever its direction, is 2.62 μB per formula unit with the coupling and 2.67 without it.", "By their coarse meshes of k-points, the list's energies can be several meV off.", "The crystal's relaxation began in space group R-3m with 18 atoms in the primitive cell, and didn't keep that symmetry.", "The magnetic order is undecided, since the lowest states are too close to rank with confidence. One of them has a net moment of 0.4 μB per formula unit, and the values are for another.", "This is the lowest state found from eight collinear starts. The list's distances and energies, per magnetic atom, are from rougher runs with fewer k-points, on the structure relaxed from parallel spins. With the two compared states relaxed and with the full k-points, the best other state (spins opposed in all of the Ir–Pt pairs at 3.54 Å and all at 6.10 Å) lies 2.4 meV per magnetic atom higher. The list leaves out further states, from +5.1 up. The atoms that count as magnetic here are 1/3 of the Pt and all of the Ir."]}}